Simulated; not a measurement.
{"formula": "Sr4SnSe5", "space_group": "I4", "property": "band gap", "method": {"name": "HSE06, without phonons or spin–orbit coupling, but for the values that name the coupling", "program": "dft", "known_error": "In our tests on 150 semiconductors to which it gave 1 to 4 eV, HSE06 missed the measured gap by 0.3 eV on average, and was up to about 1 eV too narrow in ionic ones."}, "notes": ["The change that spin–orbit coupling makes to the gap is from HSE06 made self-consistent with it.", "Coordinates of k are in the reciprocal axes of the conventional cell."], "structure": {"cell": {"a": 9.817, "c": 6.231}, "sites": [["Sr", "8c", 0.1011, 0.2995, 0], ["Sn", "2a", 0, 0, 0.4824], ["Se", "2a", 0, 0, 0.0397], ["Se", "8c", 0.0993, 0.2984, 0.4988]], "relaxed_in": "r²SCAN+rVV10", "starting_structure": "a calculated one from the Alexandria database"}, "values": {"band_gap_eV": 2.48, "gap_type": "indirect", "valence_top_at": "zone-boundary point k = (0.5, 0.5, 0.5)", "conduction_bottom_at": "zone-boundary point k = (1, 0, 0)", "least_direct_gap_eV": 2.53, "least_direct_gap_at": "zone-boundary point k = (0.5, 0, 0.5)", "band_gap_with_spin_orbit_eV": 2.45, "least_direct_gap_with_spin_orbit_eV": 2.48}, "ground_state": {"method": "r²SCAN+rVV10", "program": "dft", "energy_above_hull_meV_per_atom": 20, "band_gap_eV": 2.13, "band_gap_with_spin_orbit_eV": 2.12, "magnetic_order": "none"}, "run_times": {"this_property": ["HSE06 single point with band energies, 2 runs (10 atoms): 38 s (3×3×3 k-mesh, bands at 3 k-points) and 55 s (45 k-points, bands at 7 k-points) on 16 vCPUs (AMD EPYC).", "HSE06+SOC single point with band energies (10 atoms, 3×3×3 k-mesh, bands at 3 k-points): 3.1 min on 32 vCPUs (AMD EPYC).", "Together these used 2.0 vCPU-hours."]}}